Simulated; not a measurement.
{"formula": "KBiHg2F8", "space_group": "Pmmm", "property": "relaxed structure and formation energy", "method": {"name": "r²SCAN", "program": "dft", "known_error": "On oxides and halides in our tests, it missed measured formation enthalpies by 0.07 eV per atom and volumes by 1% on average. Its competing phases and elements may have used any of our builds. Put on one zero, their energies agreed within 0.13 meV per atom in nine of ten, but about one magnetic run in fifty ended in another state."}, "notes": ["A learned potential took the relaxation's first steps, and DFT finished it. No distortion of lower symmetry was looked for, except any that an order of spins or orbitals brings, so the crystal may be unstable against one.", "The values with spin–orbit coupling rest on a further run, with no atom moved. All the others leave it out. In our tests on four compounds of Pb, formation energies lay 0.12 eV per atom below measured enthalpies on average without the coupling, and 0.03 below with it.", "The hull is built from a list of measured and predicted phases of these elements, in the same method. Most of those were relaxed by a learned potential and then loosely by DFT, which in a few left the potential's cell as it was.", "Without spin–orbit coupling, which lowers free atoms of Tl, Pb, Bi and Po, the cohesive energy is too high.", "A label such as F1 counts that element's sites, in the structure's order.", "The formation energy is relative to bcc K, rhombohedral Bi, solid Hg and F₂ molecules.", "Our list of phases has no other structure of this formula, so none was compared."], "caution": "Some of these results are doubtful; see the notes after them.", "structure": {"cell": {"a": 4.045, "b": 5.711, "c": 7.934}, "sites": [["K", "1a", 0, 0, 0], ["Bi", "1c", 0, 0, 0.5], ["Hg", "2t", 0.5, 0.5, 0.2373], ["F", "2o", 0.5, 0.271, 0], ["F", "2p", 0.5, 0.2366, 0.5], ["F", "4u", 0, 0.2612, 0.2769]], "relaxed_in": "r²SCAN", "before_relaxation": {"source": "a calculated one from the Alexandria database", "space_group": "Pmmm", "cell": {"a": 4.104, "b": 5.798, "c": 8.082}, "sites": [["K", "1a", 0, 0, 0], ["Bi", "1c", 0, 0, 0.5], ["Hg", "2t", 0.5, 0.5, 0.2357], ["F", "2o", 0.5, 0.2694, 0], ["F", "2p", 0.5, 0.2304, 0.5], ["F", "4u", 0, 0.2587, 0.2801]]}}, "values": {"formation_energy_eV_per_atom": -2.168, "energy_above_hull_meV_per_atom": 36, "cohesive_energy_eV_per_atom": 3.09, "band_gap_eV": 2.98, "gap_is_direct": false, "least_direct_gap_eV": 3.32, "density_g_per_cm3": 7.26, "volume_Å3_per_atom": 15.27, "magnetic_order": "none", "formation_energy_with_spin_orbit_eV_per_atom": -2.106, "band_gap_with_spin_orbit_eV": 2.89, "least_direct_gap_with_spin_orbit_eV": 3.19, "dimensions_of_bonding": 3, "is_polar": false, "nearest_neighbours_Å": {"Hg–F": 2.29, "Bi–F": 2.31, "K–F": 2.55}, "neighbours": {"K": "8 F (4 at 2.55 and 4 at 2.66 Å) [KF₈ cube]", "Bi": "8 F (4 at 2.31 and 4 at 2.43 Å) [BiF₈ cube]", "Hg": "8 F (2 at 2.29, 4 at 2.46 and 2 at 2.57 Å) [HgF₈ cube]", "F1": "2 Hg at 2.29 Å (110° apart) and 2 K at 2.55 Å", "F2": "2 Bi at 2.43 Å and 2 Hg at 2.57 Å", "F3": "1 Bi at 2.31 Å, 2 Hg at 2.46 Å and 1 K at 2.66 Å"}, "shortest_distances_of_other_pairs_Å": {"Hg–Hg": 3.77, "K–Bi": 3.97, "K–Hg": 3.97}, "lowest_mixture_of_other_formulas": [{"formula": "HgF2", "space_group": "Fm-3m", "share_of_atoms": 0.5, "formation_energy_eV_per_atom": -1.614, "structure_is_from": "the Materials Project"}, {"formula": "KBiF4", "space_group": "Pnma", "share_of_atoms": 0.5, "formation_energy_eV_per_atom": -2.795, "structure_is_by_analogy": true}], "energy_above_that_mixture_meV_per_atom": 36}, "notes_on_the_results": {"notes": ["Through its 8 F, Bi shares edges with 2 Bi and 8 Hg. Through its 8 F, Hg shares edges with 4 Bi and 4 Hg. That count leaves out K.", "No moments survive from a start with parallel spins.", "The band gap is indirect, from the zone-boundary point k = (0.5, 0.5, 0) to the zone-boundary point k = (0, 0.5, 0). The least direct gap lies at a point near k = (0, 0.5, 0.09). Here k is in the reciprocal axes of the conventional cell.", "Spin–orbit coupling narrows the gap in r²SCAN little, if at all. In our tests on such compounds of Pb, Bi or Po, that gap was typically 20 to 30% narrower than HSE06's, which may itself be too wide."]}, "run_times": {"relaxation_and_ground_state": ["The learned potential PET-MAD, first guess at the structure, which DFT may not use (12 atoms): 19 s on 4 vCPUs (AMD EPYC).", "r²SCAN single point, 3 runs (12 atoms): from 10 s (36 k-points) to 21 s (210 k-points) on 4 vCPUs (Intel Xeon), summing to 43 s.", "r²SCAN relaxation (12 atoms, 48 k-points, 6 steps): 15 s on 4 vCPUs (Intel Xeon).", "r²SCAN single point with band energies, 3 runs (12 atoms, 48 k-points): from 11 s (bands at 17 k-points) to 24 s (bands at 88 k-points) on 4 vCPUs (Intel Xeon), summing to 51 s.", "r²SCAN+SOC single point with band energies (12 atoms, 36 k-points, bands at 13 k-points): 10 s on 16 vCPUs (Intel Xeon).", "Together these used 11 vCPU-minutes."]}}